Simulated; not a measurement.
{"formula": "V2B3", "space_group": "Cmcm", "property": "Bader charges", "method": {"name": "r²SCAN, with Bader's analysis of the density", "program": "our DFT code", "known_error": "In our tests on over 100 crystals, our DFT code's and VASP's mean charges of an element differed by 0.01 e in the median, and by about 0.3 e at most, in perchlorates, where our DFT code's match a calculation with all the electrons."}, "notes": ["Sites are numbered by element in the order of the structure's list, and are given only where an element's atoms differ by 0.05 e or more.", "A Bader charge is not an oxidation state: in a salt it's usually smaller, and in an alloy it also counts how the atoms share the space.", "Our own script averages the atoms' charges, and gives any maximum of the density on a bond between two like atoms of a non-metal or metalloid to those atoms.", "Electrons between the atoms, as in an electride, count as an atom's unless the density has a maximum there."], "values": {"mean_charges_e": {"V": 1.2, "B": -0.8}, "charges_of_unlike_sites_e": {"V1": 1.32, "V2": 1.08, "B1": -0.77, "B2": -0.68, "B3": -0.96}, "mean_basin_volumes_Å3": {"V": 8.4, "B": 8.1}}, "structure": {"cell": {"a": 3.022, "b": 18.337, "c": 2.97}, "sites": [["V", "4c", 0, 0.0706, 0.25], ["V", "4c", 0, 0.7949, 0.25], ["B", "4c", 0, 0.3823, 0.25], ["B", "4c", 0, 0.4764, 0.25], ["B", "4c", 0, 0.669, 0.25]], "relaxed_in": "r²SCAN", "starting_structure": "a measured one from the Crystallography Open Database"}, "ground_state": {"method": "r²SCAN", "program": "our DFT code", "energy_above_hull_meV_per_atom": 0, "magnetic_order": "none"}, "run_times": {"this_property": ["Our DFT code, r²SCAN single point with Bader charges (10 atoms, 1,056 k-points): 30 s on 4 vCPUs (Intel Xeon)."]}}